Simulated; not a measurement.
{"material": "amorphous SiO₂/largely crystalline HfO₂ with an oxide layer of 50% Dy and 50% Lu", "family": "dipole layers between amorphous silica and largely crystalline hafnia", "design": {"dopant": "Lu", "codopant": "Dy", "share": 50}, "added_cations_1e14_per_cm2": {"Dy": 3.63, "Lu": 3.63}, "method": "Learned potentials made this structure. NEP89 quenched the two films, and PET-MAD relaxed them, and then, with every mass set to 25 u, melted the middle of the stack at 5000 K, held it at 3200 K for 4.5 ps, cooled it to 1400 K in 9 ps and then to 100 K, and relaxed it. r²SCAN in our DFT code at 500 eV (PAW, Γ point, dipole correction) then relaxed it for up to 12 steps, towards 0.12 eV/Å. Atoms tagged 0 stayed where the potentials put them, and those tagged 2 moved as one body. The undoped stacks' and crystalline oxides' values were calculated beforehand in our DFT code, with the same PAW files. A threshold shift is the vacuum step of a blank, which is the same stack with a layer of HfO₂, less this stack's. The learned potential is poor for open 4f shells, so it melted Y in place of Dy, and only the DFT relaxation tells the two apart. There Dy is trivalent, with its 4f electrons held in the core, so their levels are left out of the gap.", "check_against_measurements": "This method missed its check: for six elements, differences between mean shifts were 0.32 V off, where 0.25 was allowed and predicting no change gives 0.44. That supports a large change's direction, and not its size. The other quantities are unchecked. Measured with Dy alone, in other stacks: about −0.25 V from a 1 nm cap, of which an unknown share reached the interface (Van Elshocht et al., Journal of Vacuum Science and Technology B 27, 209, 2009). No measured shift was compared for Lu.", "limits": "There is no silicon channel, gate metal or fixed charge, and the layer was put at the interface by hand. The potentials have no explicit long-range electrostatics. PET-MAD's energies favour large dipoles more than r²SCAN's do, so it probably exaggerates differences between layers. The slab's free faces can set its gap. The melt's height is fixed by an assumed volume for each oxide, which the added thickness mostly repeats.", "note": "This is one small glass. Its step scatters from glass to glass by 0.6 to 1.2 V, depending on the layer, so only the mean of many is a prediction. A state's shares are as our DFT code divides it among the atoms, and another division would give other shares.", "caution": "Some of these results are doubtful; see the notes after them.", "zero_of_the_shifts": "The blank only adds HfO₂ to HfO₂, which should shift nothing, yet its vacuum step lies 0.26 ± 0.05 V from that of the stack with no layer, for an unknown cause. So the zero of these shifts is unsure by about that much, and those from the blank were mostly more negative than the measured ones.", "threshold_shift_of_all_cells_V": {"mean": -0.386, "standard_error": 0.072, "cells": 128, "mean_from_the_stack_with_no_layer": -0.121}, "r2SCAN": {"vacuum_step_hafnia_less_silica_eV": -1.361, "slab_gap_eV": 4.226, "highest_filled_state_shares": {"O": 0.91, "Si": 0.0, "Hf": 0.03, "Dy": 0.01, "Lu": 0.05}, "lowest_empty_state_shares": {"O": 0.55, "Si": 0.01, "Hf": 0.19, "Dy": 0.23, "Lu": 0.01}, "threshold_shift_V": 0.564, "largest_force_left_eV_per_angstrom": 0.078, "dopants": {"Dy": {"effective_coordination_number": 5.23, "oxygen_bond_angstrom": 2.262, "share_of_its_oxygens_on_Si": 0.26, "share_of_its_oxygens_on_Hf": 0.89}, "Lu": {"effective_coordination_number": 5.58, "oxygen_bond_angstrom": 2.188, "share_of_its_oxygens_on_Si": 0.32, "share_of_its_oxygens_on_Hf": 0.77}}, "Si_O_Si_bridges": 43, "oxygens_on_one_Si": 10, "O_O_bonds": 0}, "structure_from_the_learned_potentials": {"cell_angstrom": [10.5, 10.5, 29.0], "elements": "O Si O O Si O O O Si O O O Si Si O O Si O O Si Si Si O O O O O O O Si Si O O Si O Si Si O Si O O O O O O O Si O O Si O Si O Si O Si O O O Si O O O Si O O Si Si O O O O O O Hf O O Hf O Hf O Hf O O Hf O O O O O O Hf O O Hf Hf O O Hf O Hf O O O O O O Hf Hf Hf O Hf O Hf Hf O Hf O O O O Hf O O O Hf Hf O O Hf O O O Hf O O Hf O O O Hf O O O Dy O O Lu O Dy Dy Lu O O Lu O O Dy O O Lu O O O", "tags": "11101001111001111000000001101101110011010000100011111010011010010000101122212222121121212211212111112211211111222112112211221221122212111222122111111111111111111111", "positions_angstrom": [[8.255, 4.19, 15.399], [9.04, 3.881, 16.727], [5.992, 6.181, 9.057], [5.727, 4.44, 7.256], [7.11, 8.575, 11.851], [9.86, 3.636, 5.856], [4.069, 10.345, 7.595], [7.7, 7.92, 10.459], [0.736, 1.777, 11.758], [6.748, 3.748, 9.536], [0.367, 8.577, 12.666], [3.89, 1.062, 5.253], [5.192, 7.603, 6.041], [6.062, 0.861, 10.884], [1.707, 7.643, 10.0], [3.198, 5.739, 9.059], [1.626, 6.196, 9.249], [2.062, 2.992, 5.605], [9.553, 6.292, 6.014], [6.739, 4.906, 8.414], [4.602, 10.347, 6.05], [10.162, 10.208, 6.482], [0.714, 2.523, 7.793], [4.682, 3.587, 5.168], [3.867, 2.398, 7.511], [8.346, 9.381, 12.655], [3.446, 3.65, 11.416], [0.279, 1.008, 5.685], [8.9, 2.277, 9.031], [8.569, 8.698, 9.333], [3.622, 2.554, 5.892], [0.713, 5.174, 10.184], [4.896, 1.477, 11.827], [9.8, 9.566, 11.975], [6.201, 0.14, 6.217], [4.479, 6.776, 8.884], [2.995, 7.97, 11.006], [0.586, 1.492, 10.203], [4.22, 1.172, 8.537], [3.22, 1.444, 9.789], [7.399, 4.626, 5.28], [4.439, 8.884, 5.343], [8.222, 4.952, 7.728], [5.248, 6.187, 5.246], [5.661, 1.048, 9.305], [1.017, 6.368, 7.722], [5.783, 4.693, 5.664], [9.318, 7.638, 8.35], [9.123, 7.411, 14.686], [10.284, 4.655, 11.439], [2.274, 1.487, 12.251], [3.507, 2.083, 11.265], [5.324, 4.96, 14.094], [8.778, 4.847, 6.181], [6.211, 9.837, 11.348], [7.301, 9.563, 6.72], [8.658, 9.953, 5.941], [0.418, 3.293, 12.125], [2.985, 6.815, 12.125], [10.303, 7.266, 7.106], [7.424, 1.751, 11.113], [10.142, 0.188, 8.036], [4.367, 7.405, 7.411], [7.989, 2.957, 10.176], [7.586, 9.566, 8.323], [0.325, 8.695, 6.452], [10.347, 1.604, 8.804], [0.586, 2.57, 6.177], [8.829, 4.098, 10.956], [6.732, 8.081, 6.318], [9.593, 9.54, 10.349], [4.321, 7.88, 10.042], [8.788, 9.454, 21.817], [5.289, 6.731, 22.016], [1.79, 8.205, 23.402], [6.553, 7.464, 12.824], [3.531, 1.809, 23.826], [0.035, 0.369, 22.296], [5.282, 4.202, 21.82], [0.036, 5.618, 22.303], [0.053, 0.137, 20.087], [5.291, 8.204, 23.407], [1.973, 7.932, 17.976], [2.994, 9.412, 11.673], [7.037, 0.367, 22.303], [1.807, 5.28, 18.21], [7.034, 1.807, 23.831], [10.377, 2.85, 19.733], [0.039, 9.5, 23.769], [1.787, 6.73, 22.014], [5.096, 7.868, 18.134], [6.953, 1.34, 18.587], [1.785, 1.481, 22.01], [0.05, 8.158, 19.767], [8.783, 2.954, 23.407], [1.847, 9.298, 19.723], [3.465, 7.974, 20.042], [0.138, 3.454, 16.602], [1.806, 4.685, 16.137], [5.237, 5.273, 18.154], [1.783, 2.953, 23.403], [7.042, 9.5, 23.779], [10.019, 5.734, 12.6], [1.931, 8.203, 14.629], [3.538, 7.061, 23.826], [5.456, 0.08, 18.023], [5.319, 2.637, 18.288], [5.465, 4.04, 19.726], [5.001, 5.01, 16.046], [3.548, 6.618, 18.519], [0.035, 1.806, 23.827], [3.536, 5.618, 22.301], [8.788, 6.731, 22.015], [1.828, 9.217, 16.354], [1.615, 3.987, 19.742], [8.786, 1.484, 22.014], [0.491, 6.851, 14.059], [6.576, 6.377, 16.086], [3.541, 9.503, 23.778], [0.04, 7.058, 23.83], [3.451, 6.131, 16.371], [8.775, 4.012, 19.737], [5.294, 9.452, 21.821], [5.287, 1.48, 22.017], [7.004, 0.162, 20.196], [8.79, 8.204, 23.404], [7.036, 5.616, 22.304], [10.459, 5.356, 20.138], [3.534, 3.475, 16.124], [3.536, 0.367, 22.3], [7.026, 4.249, 23.781], [1.793, 9.452, 21.816], [1.918, 10.496, 18.032], [5.283, 2.955, 23.406], [7.148, 2.814, 20.027], [7.053, 5.355, 20.072], [5.216, 9.264, 19.652], [8.777, 4.204, 21.823], [7.04, 7.057, 23.832], [1.783, 4.202, 21.82], [8.802, 9.221, 19.646], [0.028, 4.249, 23.777], [3.532, 4.252, 23.778], [7.057, 8.197, 19.813], [0.116, 1.344, 18.174], [8.88, 5.094, 17.912], [3.566, 0.036, 20.181], [0.049, 6.651, 18.248], [1.819, 5.121, 14.182], [7.485, 5.948, 14.14], [3.64, 1.458, 17.35], [3.546, 5.054, 12.91], [10.467, 0.533, 12.506], [2.903, 0.129, 15.487], [2.063, 9.95, 13.361], [8.459, 2.663, 17.722], [8.551, 0.049, 18.039], [8.654, 9.015, 16.011], [2.194, 2.547, 18.566], [3.56, 5.059, 20.107], [6.952, 6.719, 18.224], [0.53, 6.308, 16.087], [8.775, 7.904, 17.82], [0.025, 9.936, 16.103]]}, "structure_after_r2SCAN": {"cell_angstrom": [10.5, 10.5, 29.0], "elements": "O Si O O Si O O O Si O O O Si Si O O Si O O Si Si Si O O O O O O O Si Si O O Si O Si Si O Si O O O O O O O Si O O Si O Si O Si O Si O O O Si O O O Si O O Si Si O O O O O O Hf O O Hf O Hf O Hf O O Hf O O O O O O Hf O O Hf Hf O O Hf O Hf O O O O O O Hf Hf Hf O Hf O Hf Hf O Hf O O O O Hf O O O Hf Hf O O Hf O O O Hf O O Hf O O O Hf O O O Dy O O Lu O Dy Dy Lu O O Lu O O Dy O O Lu O O O", "tags": "11101001111001111000000001101101110011010000100011111010011010010000101122212222121121212211212111112211211111222112112211221221122212111222122111111111111111111111", "positions_angstrom": [[8.374, 4.119, 15.102], [9.144, 3.838, 16.445], [5.994, 6.18, 9.062], [5.727, 4.44, 7.256], [7.129, 8.633, 11.841], [9.86, 3.636, 5.856], [4.069, 10.345, 7.595], [7.731, 7.949, 10.472], [0.736, 1.841, 11.749], [6.731, 3.742, 9.527], [0.397, 8.628, 12.549], [3.89, 1.062, 5.253], [5.192, 7.603, 6.041], [6.067, 0.899, 10.871], [1.71, 7.708, 9.89], [3.204, 5.742, 9.065], [1.637, 6.22, 9.23], [2.062, 2.992, 5.605], [9.553, 6.292, 6.014], [6.739, 4.906, 8.414], [4.602, 10.347, 6.05], [10.162, 10.208, 6.482], [0.714, 2.523, 7.793], [4.682, 3.587, 5.168], [3.867, 2.398, 7.511], [8.366, 9.453, 12.645], [3.462, 3.689, 11.277], [0.279, 1.008, 5.685], [8.881, 2.247, 8.996], [8.58, 8.716, 9.322], [3.622, 2.554, 5.892], [0.731, 5.212, 10.174], [4.896, 1.528, 11.804], [9.807, 9.628, 11.931], [6.201, 0.14, 6.217], [4.479, 6.776, 8.884], [2.966, 8.047, 10.917], [0.593, 1.548, 10.198], [4.22, 1.172, 8.537], [3.208, 1.422, 9.774], [7.399, 4.626, 5.28], [4.439, 8.884, 5.343], [8.222, 4.952, 7.728], [5.248, 6.187, 5.246], [5.665, 1.078, 9.293], [1.017, 6.368, 7.722], [5.783, 4.693, 5.664], [9.318, 7.638, 8.35], [9.238, 7.42, 14.533], [10.268, 4.681, 11.388], [2.282, 1.578, 12.227], [3.511, 2.117, 11.214], [5.449, 4.957, 13.847], [8.778, 4.847, 6.181], [6.217, 9.877, 11.335], [7.301, 9.563, 6.72], [8.658, 9.953, 5.941], [0.386, 3.342, 12.122], [2.869, 6.913, 12.056], [10.303, 7.266, 7.106], [7.431, 1.775, 11.112], [10.142, 0.188, 8.036], [4.367, 7.405, 7.411], [7.987, 2.952, 10.136], [7.586, 9.566, 8.323], [0.325, 8.695, 6.452], [10.347, 1.604, 8.804], [0.586, 2.57, 6.177], [8.84, 4.11, 10.868], [6.732, 8.081, 6.318], [9.579, 9.612, 10.314], [4.339, 7.883, 10.036], [8.877, 9.397, 21.537], [5.378, 6.674, 21.736], [1.878, 8.149, 23.122], [6.582, 7.534, 12.822], [3.62, 1.753, 23.546], [0.124, 0.312, 22.016], [5.371, 4.145, 21.539], [0.124, 5.561, 22.023], [0.141, 0.108, 19.803], [5.38, 8.148, 23.126], [2.057, 7.896, 17.72], [2.988, 9.517, 11.515], [7.126, 0.31, 22.023], [1.901, 5.248, 17.943], [7.124, 1.75, 23.551], [10.467, 2.815, 19.436], [0.128, 9.444, 23.489], [1.876, 6.674, 21.734], [5.186, 7.837, 17.856], [7.043, 1.309, 18.309], [1.874, 1.425, 21.73], [0.138, 8.129, 19.502], [8.872, 2.897, 23.127], [1.935, 9.261, 19.462], [3.56, 7.935, 19.77], [0.238, 3.4, 16.332], [1.923, 4.624, 15.891], [5.329, 5.245, 17.895], [1.872, 2.896, 23.123], [7.131, 9.444, 23.499], [9.941, 5.768, 12.519], [2.028, 8.209, 14.453], [3.627, 7.004, 23.546], [5.544, 0.054, 17.747], [5.426, 2.623, 17.989], [5.563, 4.004, 19.449], [5.121, 4.955, 15.792], [3.645, 6.579, 18.248], [0.124, 1.75, 23.547], [3.626, 5.561, 22.021], [8.877, 6.675, 21.735], [1.932, 9.224, 16.156], [1.699, 3.951, 19.461], [8.874, 1.427, 21.734], [0.602, 6.85, 13.886], [6.699, 6.293, 15.85], [3.63, 9.447, 23.497], [0.129, 7.002, 23.55], [3.563, 6.076, 16.108], [8.867, 3.968, 19.455], [5.383, 9.395, 21.541], [5.376, 1.423, 21.737], [7.087, 0.133, 19.914], [8.879, 8.148, 23.124], [7.125, 5.56, 22.024], [10.544, 5.314, 19.859], [3.642, 3.429, 15.829], [3.625, 0.311, 22.02], [7.115, 4.193, 23.5], [1.882, 9.396, 21.536], [2.03, 10.488, 17.799], [5.372, 2.898, 23.125], [7.24, 2.773, 19.747], [7.148, 5.316, 19.794], [5.312, 9.231, 19.369], [8.866, 4.147, 21.542], [7.129, 7.0, 23.551], [1.872, 4.145, 21.54], [8.901, 9.198, 19.363], [0.117, 4.192, 23.496], [3.621, 4.196, 23.497], [7.153, 8.175, 19.534], [0.207, 1.314, 17.876], [8.985, 5.057, 17.621], [3.664, 0.011, 19.908], [0.132, 6.621, 17.977], [1.89, 5.096, 13.944], [7.642, 5.93, 13.925], [3.741, 1.441, 17.07], [3.644, 5.145, 12.72], [10.472, 0.588, 12.48], [2.997, 0.143, 15.265], [2.089, 10.0, 13.241], [8.542, 2.634, 17.433], [8.651, 0.041, 17.768], [8.74, 9.068, 15.749], [2.28, 2.535, 18.258], [3.651, 5.018, 19.836], [7.06, 6.687, 17.956], [0.636, 6.245, 15.854], [8.873, 7.908, 17.544], [0.137, 9.958, 15.864]]}, "notes_on_the_results": {"known_limit": "Where our DFT code holds a lanthanide's 4f shell in the core, it uses pslibrary's PAW files with an added f projector. That projector was set by agreement with VASP, so a repeat in VASP isn't wholly independent. "}, "run_times": ["melt and quench of 2 cells with the learned potential PET-MAD, 64 runs (164 atoms): 3,044 to 5,144 s each on 4 vCPUs (AMD EPYC).", "r²SCAN relaxation in our DFT code, 128 runs (164 atoms): 127 to 1,263 s each on 16 vCPUs (AMD EPYC, Intel Xeon).", "HSE06 single point in our DFT code, 4 runs (164 atoms): 567 to 900 s each on 16 vCPUs (AMD EPYC)."]}